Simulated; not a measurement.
{"formula": "Ca3Y4Se8", "space_group": "C2/m", "property": "orbital make-up of the electronic states", "method": {"name": "r²SCAN+rVV10, with Löwdin's projections of the states", "program": "our DFT code", "known_error": "In our tests on 61 crystals, our DFT code and VASP agreed within 0.05 eV on a centre and 1 point on a share nine times in ten, but another choice of orbitals often changes a share by 10 to 60% of itself, and typically moves a centre by 0.1 eV, or by 0.3 for an early metal's d and 0.7 for a metal's p."}, "notes": ["Our DFT code projects the states on free atoms' orbitals, made orthogonal by Löwdin's method, and our own script averages over energy, so counts and shares are approximate.", "A shell's centre is the mean energy of the middle 80% of its filled states, over all its element's atoms, and its marks are the means around their 10% and 90% points. Its count includes its share of the bonds, so a formally empty shell has one too.", "Energies are from the Fermi level, and states are counted down to −17 eV. A shell may have gaps between its marks, so its centre is a mean and needn't be a level. Weight in a distant band can pull a mark far out, and the centre too.", "Densities of states are of both spins, and are converged to about 5%, except beside narrow peaks and in dips. Those at the Fermi level are averaged over about 0.1 eV, so beside a steep edge they take in its tail.", "The rest of the states lies in shells that aren't named, such as most elements' outer s, or in no orbital, as between the atoms. Most metals' empty p shells aren't projected on, so their neighbours' counts and shares take in part of that weight.", "The empty d shell of Ca is projected on for the shares, and not for the counts.", "The d shells of Ca and Y are wide enough to take in part of the neighbours' states, so their weight in the filled states and at the Fermi level can be too high.", "These states are calculated without spin–orbit coupling, which would split Se 4p."], "values": {"filled_shells": {"Y 4d": {"electrons_per_atom": 2.0, "centre_eV": null, "lower_mark_eV": null, "upper_mark_eV": -0.4}, "Se 4p": {"electrons_per_atom": 4.9, "centre_eV": -4.31, "lower_mark_eV": -5.6, "upper_mark_eV": -3.2}}, "states_at_the_fermi_level_per_eV_per_atom": 0.24, "mean_states_per_eV_per_atom_in_ranges_from_the_fermi_level": {"−1.5 to 0 eV": 0.089, "−0.3 to 0 eV": 0.21, "0 to 0.3 eV": 0.28, "0 to 1.5 eV": 0.45}, "shares_at_the_fermi_level_percent": {"Y 4d": 70, "Ca 3d": 15, "Se 4p": 9, "the rest": 6}, "states_at_the_fermi_level_per_eV_per_atom_of_its_element": {"Ca 3d": 0.18, "Y 4d": 0.64, "Se 4p": 0.041}}, "structure": {"cell": {"a": 11.541, "b": 11.572, "c": 8.157, "beta": 134.68}, "sites": [["Ca", "2a", 0, 0, 0], ["Ca", "4e", 0.25, 0.25, 0], ["Y", "2b", 0, 0.5, 0], ["Y", "2d", 0, 0.5, 0.5], ["Y", "4f", 0.25, 0.25, 0.5], ["Se", "4g", 0, 0.2513, 0], ["Se", "4h", 0, 0.2511, 0.5], ["Se", "4i", 0.2511, 0, 0.5036], ["Se", "4i", 0.2566, 0, 0.0072]], "relaxed_in": "r²SCAN+rVV10", "starting_structure": "a calculated one from the Alexandria database"}, "ground_state": {"method": "r²SCAN+rVV10", "program": "our DFT code", "energy_above_hull_meV_per_atom": 21, "magnetic_order": "none"}, "notes_on_the_results": {"notes": ["Part of Y 4d lies far down, among the s bands, which pull its lower mark down to −11.6 eV, and can pull its centre too, which comes out at −4.38 eV, so neither is given as a value.", "Within 1.5 eV of the Fermi level the density of states, per eV and atom and averaged over about 0.1 eV, is highest (0.78) at the upper end of that range. Unaveraged, it is under 0.002, as in a gap or a very light band, from about −2.44 to −0.99 eV."]}, "run_times": {"this_property": ["Our DFT code, r²SCAN+rVV10 single point with density of states, 2 runs (15 atoms, 6×6×6 k-mesh, 1,200-point k-mesh for the density of states): 64 to 92 s each on 16 vCPUs (AMD EPYC).", "Of these, the runs added for the analysis of the shells (methods run: r²SCAN+rVV10) used 17 vCPU-minutes.", "Of these, the runs added for the analysis of the Fermi level (methods run: r²SCAN+rVV10) used 25 vCPU-minutes.", "A calculation may also rest on runs that weren't added for it."]}}